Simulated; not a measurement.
{"formula": "Mg4TeSe2S", "space_group": "P-4m2", "property": "orbital make-up of the electronic states", "method": {"name": "r²SCAN+rVV10, with Löwdin's projections of the states", "program": "our DFT code", "known_error": "In our tests on 61 crystals, our DFT code and VASP agreed within 0.05 eV on a centre and 1 point on a share nine times in ten, but another choice of orbitals often changes a share by 10 to 60% of itself, and typically moves a centre by 0.1 eV, or by 0.3 for an early metal's d and 0.7 for a metal's p."}, "notes": ["Our DFT code projects the states on free atoms' orbitals, made orthogonal by Löwdin's method, and our own script averages over energy, so counts and shares are approximate.", "A shell's centre is the mean energy of the middle 80% of its filled states, over all its element's atoms, and its marks are the means around their 10% and 90% points. Its count includes its share of the bonds, so a formally empty shell has one too.", "Energies are from the valence-band top, and states are counted down to −17 eV. A shell may have gaps between its marks, so its centre is a mean and needn't be a level. Weight in a distant band can pull a mark far out, and the centre too.", "The shares of the highest filled and the lowest empty state are means over any states that are degenerate with them. Those within 0.3 eV can differ, since a flatter band nearby can outweigh that state.", "These states are calculated without spin–orbit coupling, which would split Se 4p and Te 5p.", "The remaining notes are on the crystal's structure and ground state.", "The gap in r²SCAN+rVV10 is typically 20 to 30% too narrow, by our tests."], "caution": "Some of these results are doubtful; see the notes after them.", "structure": {"cell": {"a": 4.259, "c": 11.794}, "sites": [["Mg", "2g", 0, 0.5, 0.1467], ["Mg", "2g", 0, 0.5, 0.6077], ["Te", "1a", 0, 0, 0], ["Se", "2f", 0.5, 0.5, 0.2702], ["S", "1d", 0, 0, 0.5]], "relaxed_in": "r²SCAN+rVV10", "starting_structure": "a calculated one, made by putting other elements into a structure from the Materials Project or the Crystallography Open Database and relaxing it with the learned potential PET-OMat"}, "values": {"filled_shells": {"Te 5s": {"electrons_per_atom": 1.8, "centre_eV": -10.01, "lower_mark_eV": -10.2, "upper_mark_eV": -9.2}, "Te 5p": {"electrons_per_atom": 5.4, "centre_eV": -1.47, "lower_mark_eV": -3.1, "upper_mark_eV": -0.3}, "Se 4p": {"electrons_per_atom": 5.4, "centre_eV": -2.14, "lower_mark_eV": -3.5, "upper_mark_eV": -1.2}, "S 3p": {"electrons_per_atom": 5.4, "centre_eV": -2.54, "lower_mark_eV": -3.8, "upper_mark_eV": -1.4}}, "shares_within_0.3_eV_of_the_valence_band_top_percent": {"Te 5p": 91, "Se 4p": 5, "the rest": 3}, "shares_within_0.3_eV_of_the_conduction_band_bottom_percent": {"Te 5s": 5, "Se 4p": 2, "Te 5p": 1, "S 3p": 1, "the rest": 91}, "shares_of_the_highest_filled_state_percent": {"Te 5p": 97, "the rest": 3}, "shares_of_the_lowest_empty_state_percent": {"Te 5s": 6, "the rest": 94}}, "ground_state": {"method": "r²SCAN+rVV10", "program": "our DFT code", "energy_above_hull_meV_per_atom": 48, "magnetic_order": "none"}, "notes_on_the_results": {"notes": ["The rest of the states lies in shells that aren't named, such as most elements' outer s, or in no orbital, as between the atoms. At the conduction-band bottom it is so large that the named shells are a poor description. Most metals' empty p shells aren't projected on, so their neighbours' counts and shares take in part of that weight."]}, "run_times": {"this_property": ["Our DFT code, r²SCAN+rVV10 single point with density of states (8 atoms, 108 k-points, 845-point k-mesh for the density of states): 15 s on 16 vCPUs (AMD EPYC)."]}}